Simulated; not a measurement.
{"formula": "UB4", "space_group": "P4/mbm", "property": "relaxed structure and ground state", "method": {"name": "RPBE", "program": "dft", "in_general": "The crystal is relaxed with density functional theory in a plane-wave PAW code, using RPBE, a GGA functional, with spin. DFT starts from a learned potential's guess (PET-MAD or PET-OMat) where that lies near the starting structure, and from the starting structure too where the guess goes far. A few collinear magnetic orders are tried wherever a moment survives, and the relaxation keeps the starting symmetry unless such an order lowers it. All this is at 0 K, for perfectly ordered crystals, without zero-point energy, spin–orbit coupling, a Hubbard U or long-range dispersion forces.", "caveats": ["The moments on uranium are the spins alone, without the orbital moment, which opposes the spin and is usually as large or larger. The real moments on uranium, and their order, may be quite different, and in many such metals they vanish.", "Spin–orbit coupling, which is left out, splits the 5f bands of uranium, and DFT can miss strong correlation in them, so the real states at the Fermi level may be quite different."]}, "notes": ["The moments on uranium are the spins alone, without the orbital moment, which opposes the spin and is usually as large or larger. The real moments on uranium, and their order, may be quite different, and in many such metals they vanish.", "Uranium has no stable isotope, so this crystal is radioactive."], "caution": "Some of these results are doubtful; see the notes after them.", "values": {"volume_Å3_per_atom": 9.97, "density_g_per_cm3": 9.37, "formation_energy_eV_per_atom": -0.519, "band_gap_eV": 0.0, "magnetic_order": "antiferromagnetic", "net_spin_moment_μB_per_formula_unit": 0.0, "largest_atomic_spin_moment_μB": 1.13}, "structure": {"cell": {"a": 7.076, "c": 3.983}, "sites": [["U", "4g", 0.1897, 0.6897, 0], ["B", "4e", 0, 0, 0.1998], ["B", "4h", 0.413, 0.913, 0.5], ["B", "8j", 0.0386, 0.1789, 0.5]], "relaxed_in": "RPBE", "starting_structure": "a measured one from the Crystallography Open Database", "before_relaxation": {"space_group": "P4/mbm", "cell": {"a": 7.08, "c": 3.978}, "sites": [["U", "4g", 0.19, 0.69, 0], ["B", "4e", 0, 0, 0.213], ["B", "4h", 0.414, 0.914, 0.5], ["B", "8j", 0.042, 0.174, 0.5]]}}, "measured": ["Measured at an unlisted temperature: a = 7.080 Å and c = 3.978 Å (Blum and Bertaut, Acta Crystallographica, 1954; COD 1008113). The relaxed volume is the same. In the measured cell, the relaxed fractional coordinates put every atom within 0.06 Å of its measured place."], "notes_on_the_results": {"notes": ["Relaxed UB₄: space group P4/mbm, 20 atoms in the primitive cell, 9.97 Å³ per atom, 9.37 g/cm³", "Neighbours: U has 18 B at 2.69 to 2.99 Å and 5 U (4 at 3.64 and 1 at 3.80 Å). B1 has 5 B (1 at 1.59 and 4 at 1.76 Å) and 4 U at 2.69 Å. B2 has 3 B (2 at 1.69 and 1 at 1.74 Å) and 6 U (4 at 2.89 and 2 at 2.99 Å). B3 has 5 B (1 at 1.69, 2 at 1.76 and 2 at 1.83 Å) and 4 U (2 at 2.73 and 2 at 2.77 Å).", "Formation energy: −0.519 eV per atom, from α-U (space group Cmcm) and α-rhombohedral B (space group R-3m).", "Magnetism: antiferromagnetic, with no net moment. Spins are opposed in half of the U–U pairs at 3.64 Å and in none at 3.80 Å. The spins form alternating (110) layers, 1.2 to 1.9 Å apart. The moments within atomic spheres, whose radii are about 0.4 of each atom's shortest bond and so grow with it, are U ±1.13 and ±1.05 μB. A first search missed these moments, which only some starts reach. DFT often gives such a metal moments that the real one lacks, so these may not be real.", "This is the lowest state found from 13 collinear starts. On the structure relaxed from parallel spins, rougher runs with fewer k-points give the states these energies in meV per U, by the share of U–U pairs that are opposed: this order (half at 3.63 Å, none at 3.80 Å and none at 3.97 Å), −18.8; half at 3.63 Å, all at 3.80 Å and none at 3.97 Å, −12.4; half at 3.63 Å, all at 3.80 Å and all at 3.97 Å, −10.4; half at 3.63 Å, none at 3.80 Å and all at 3.97 Å (0.8 μB on U), −7.3; all at 3.63 Å, none at 3.80 Å and all at 3.97 Å, −5.4; no moments, 0. With each relaxed and with the full k-points, this state lies 22 meV per U below the state without moments. The list leaves out further states, from −6.9 up.", "The fillings of the 5f orbitals in these states weren't compared, so some of the difference between them may not be a coupling of the spins. A test from parallel spins can end in the filling that they have here, and so can't rule that out.", "This order shifts atoms by up to 0.01 Å, which is averaged out in the structure above.", "Band gap (RPBE): none, so it is a metal. The density of states at the Fermi level, averaged over about 0.1 eV, is 0.67 per eV per atom. Spin–orbit coupling, which is left out, splits the 5f bands of uranium, and DFT can miss strong correlation in them, so the real states at the Fermi level may be quite different."]}, "run_times": {"this_calculation": ["RPBE single point, 10 runs (20 atoms): from 9 s (160 k-points, light settings) to 2.2 min (160 k-points, spin-polarised, light settings) on 4 vCPUs (Intel Xeon), summing to 8.6 min.", "RPBE single point, 10 runs (spin-polarised): from 10 s (40 atoms, 96 k-points, light settings) to 2.4 min (40 atoms, 224 k-points) on 16 vCPUs, summing to 7.1 min.", "RPBE relaxation, 6 runs (spin-polarised): from 27 s (20 atoms, 180 k-points, 5 steps) to 3.4 min (40 atoms, 108 k-points, 6 steps) on 16 vCPUs, summing to 8.2 min.", "RPBE single point with band energies (40 atoms, 224 k-points, bands at 132 k-points, spin-polarised): 1.9 min on 16 vCPUs (AMD EPYC).", "Together these used 5.2 vCPU-hours."]}}